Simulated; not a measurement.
{"formula": "Mg4RhPt3", "space_group": "I4/mmm", "property": "relaxed structure and formation energy", "method": {"name": "r²SCAN", "program": "our DFT code", "known_error": "On alloys and other crystals with few anions or none in our tests, it missed measured formation enthalpies by 0.05 eV per atom and volumes by 1.5% on average. Its competing phases and elements may have used any of our builds. Put on one zero, their energies agreed within 0.13 meV per atom in nine of ten, but about one magnetic run in fifty ended in another state."}, "notes": ["A learned potential took the relaxation's first steps, and DFT finished it. No distortion of lower symmetry was looked for, except any that an order of spins or orbitals brings, so the crystal may be unstable against one.", "The values with spin–orbit coupling rest on a further run, with no atom moved. All the others leave it out. In our tests on six compounds, our DFT code and VASP differed by 0.01 eV per atom on average in the coupling's effect on the formation energy.", "The hull is built from a list of measured and predicted phases of these elements, in the same method. Most of those were relaxed by a learned potential and then loosely by DFT, which in a few left the potential's cell as it was.", "In our tests the cohesive energies of 22 transition metals missed by 0.4 eV per atom on average, and a compound carries its elements' errors in proportion.", "The states at the Fermi level are averaged over about 0.1 eV.", "A label such as Pt1 counts that element's sites, in the structure's order.", "The formation energy is relative to hcp Mg, fcc Rh and fcc Pt.", "Our list of phases has no other structure of this formula, so none was compared."], "values": {"formation_energy_eV_per_atom": -0.824, "energy_above_hull_meV_per_atom": 4, "cohesive_energy_eV_per_atom": 4.49, "band_gap_eV": 0.0, "states_at_fermi_level_per_eV_per_atom": 0.18, "unenhanced_sommerfeld_coefficient_mJ_per_K2_per_mol_of_atoms": 0.43, "density_g_per_cm3": 10.76, "volume_Å3_per_atom": 15.15, "magnetic_order": "none", "formation_energy_with_spin_orbit_eV_per_atom": -0.795, "band_gap_with_spin_orbit_eV": 0.0, "states_at_fermi_level_with_spin_orbit_per_eV_per_atom": 0.16, "dimensions_of_bonding": 3, "is_polar": false, "nearest_neighbours_Å": {"Mg–Pt": 2.69, "Mg–Rh": 2.69}, "neighbours": {"Mg": "2 Rh at 2.69 Å, 6 Pt (2 at 2.69, 2 at 2.71 and 2 at 2.72 Å) and 6 Mg (1 at 3.06, 4 at 3.13 and 1 at 3.15 Å)", "Rh": "8 Mg at 2.69 Å and 6 Pt (2 at 3.09 and 4 at 3.13 Å)", "Pt1": "8 Mg at 2.69 Å, 2 Pt at 3.11 Å and 4 Rh at 3.13 Å", "Pt2": "8 Mg (4 at 2.71 and 4 at 2.72 Å), 1 Rh at 3.09 Å and 5 Pt (1 at 3.11 and 4 at 3.13 Å)"}, "lowest_mixture_of_other_formulas": [{"formula": "Mg3RhPt2", "space_group": "P-3m1", "share_of_atoms": 0.75, "formation_energy_eV_per_atom": -0.799, "structure_is_by_analogy": true}, {"formula": "MgPt", "space_group": "P4/mmm", "share_of_atoms": 0.25, "formation_energy_eV_per_atom": -0.912, "structure_is_by_analogy": true}], "energy_above_that_mixture_meV_per_atom": 4}, "structure": {"cell": {"a": 4.42, "c": 12.407}, "sites": [["Mg", "8g", 0, 0.5, 0.1232], ["Rh", "2a", 0, 0, 0], ["Pt", "2b", 0, 0, 0.5], ["Pt", "4e", 0, 0, 0.249]], "relaxed_in": "r²SCAN", "before_relaxation": {"source": "a guess, made by putting other elements into another crystal's structure, and relaxing or resizing it with learned potentials", "space_group": "I4/mmm", "cell": {"a": 4.427, "c": 12.409}, "sites": [["Mg", "8g", 0, 0.5, 0.1233], ["Rh", "2a", 0, 0, 0], ["Pt", "2b", 0, 0, 0.5], ["Pt", "4e", 0, 0, 0.248]]}}, "notes_on_the_results": {"notes": ["The relaxed crystal is itself among the listed phases, one built by analogy with a form of Mg₄Pt₃Cu.", "No lower state came from starting with parallel or opposed spins."]}, "run_times": {"relaxation_and_ground_state": ["The learned potential PET-MAD, first guess at the structure, which DFT may not use (8 atoms): 10 s on 4 vCPUs (AMD EPYC).", "Our DFT code, r²SCAN single point, 8 runs: from 6 s (8 atoms, 256 k-points, light settings) to 22 s (16 atoms, 128 k-points, spin-polarised, light settings) on 4 vCPUs (AMD EPYC), summing to 84 s.", "Our DFT code, r²SCAN single point, 2 runs (16 atoms, spin-polarised, light settings): 9 s (128 k-points) and 13 s (144 k-points) on 16 vCPUs (AMD EPYC).", "Our DFT code, r²SCAN relaxation (8 atoms, 288 k-points, 5 steps): 13 s on 4 vCPUs (AMD EPYC).", "Our DFT code, r²SCAN relaxation (8 atoms, 800 k-points, 5 steps): 9 s on 16 vCPUs (AMD EPYC).", "Our DFT code, r²SCAN single point with band energies (8 atoms, 400 k-points, bands at 172 k-points): 19 s on 4 vCPUs (AMD EPYC).", "Our DFT code, r²SCAN single point with density of states (8 atoms, 147 k-points, 1,176-point k-mesh for the density of states): 12 s on 4 vCPUs (AMD EPYC).", "Our DFT code, r²SCAN+SOC single point with density of states (8 atoms, 147 k-points, 1,176-point k-mesh for the density of states): 15 s on 16 vCPUs (AMD EPYC).", "Together these used 21 vCPU-minutes."]}}